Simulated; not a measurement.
{"series": "On CrF₃(01-12) at its fivefold site, one Cr atom takes 1 of an anionic ligand in exchange for the surface's halide", "what_changes": "the ligand", "about": "These values are gathered from the members' own records, and the series may have further members that aren't given here. A pair of members is compared in the methods that have both. The methods disagree on it if two put it in opposite orders, each by more than any stated margin, and it's otherwise too close to tell if one is within that margin. Signs are counted likewise. A percentage is null where the mean size is within the margin. Agreement between methods doesn't show that they're right.", "quantities": [{"quantity": "the energy to take up the last ligand from its acid, in eV", "methods_and_checks": ["A model of a step in thermal atomic layer etching. Materials and reagents are varied systematically, so this pair needn't be a known or workable etch. Each value is the energy of its equation's right side less the left, so a large positive one is a very unfavourable step. What isn't in square brackets is a gas. Each gas is the one written molecule, though some would condense or form dimers, as those of Al and Ga do strongly. Plane-wave PAW DFT, with no zero-point terms. Learned potentials proposed the structures, r²SCAN+rVV10 converged them, and any other method is a single point on those. RPBE has no dispersion term, so can put a state that dispersion binds, as it does a large adsorbed molecule, far too high. This sort missed our check against the temperatures at which chlorosilanes and TiCl₄ begin to etch fluoride powders, which tests only an order. Over 17 cases, the energy of an atom's whole removal from one flat face in r²SCAN+rVV10 put 28 of 38 like pairs (74%) in the measured order, where the mark was 75% and chance gives 50%. Those cases rest on seven slabs, and no other ligand or sort of surface was tested. With two or more ligands on the atom, one search alone can miss a far lower form. "], "members": [{"member": "CH₃", "note": "[surface] + CH₄ → [Cr with 1 CH₃] + HF. HSE06-D3(BJ), RPBE and rev-vdW-DF2 are less sure here. Its own record lists a doubt.", "r²SCAN+rVV10": 2.06, "HSE06-D3(BJ)": 1.91, "rev-vdW-DF2": 1.83, "RPBE": 1.98}, {"member": "Cl", "note": "[surface] + HCl → [Cr with 1 Cl] + HF. HSE06-D3(BJ) and rev-vdW-DF2 are less sure here. Its own record lists a doubt.", "r²SCAN+rVV10": -0.17, "HSE06-D3(BJ)": -0.17, "rev-vdW-DF2": -0.17, "RPBE": 0.1, "ωB97M-V": -0.16}, {"member": "Me₂amd", "note": "[surface] + H(Me₂amd) → [Cr with 1 Me₂amd] + HF. Me₂amd is N,N'-dimethylacetamidinate. HSE06-D3(BJ) and rev-vdW-DF2 are less sure here. Its own record lists a doubt.", "r²SCAN+rVV10": -1.64, "HSE06-D3(BJ)": -1.19, "rev-vdW-DF2": -1.53, "RPBE": -0.27}, {"member": "acac", "note": "[surface] + Hacac → [Cr with 1 acac] + HF. acac is acetylacetonate. HSE06-D3(BJ) and rev-vdW-DF2 are less sure here. Its own record lists a doubt.", "r²SCAN+rVV10": -1.57, "HSE06-D3(BJ)": -1.16, "rev-vdW-DF2": -1.36, "RPBE": -0.05, "ωB97M-V": -1.57}, {"member": "hfac", "note": "[surface] + Hhfac → [Cr with 1 hfac] + HF. hfac is hexafluoroacetylacetonate. HSE06-D3(BJ) and rev-vdW-DF2 are less sure here. Its own record lists a doubt.", "r²SCAN+rVV10": -1.61, "HSE06-D3(BJ)": -1.24, "rev-vdW-DF2": -1.24, "RPBE": 0.04, "ωB97M-V": -1.57}], "agreement": {"margin": 0.03, "all methods but RPBE": {"on_each_member's_sign": {"agree": 5, "disagree": 0}, "on_each_pair's_order": {"agree": 7, "disagree": 2, "too_close_to_tell": 1}}, "all methods": {"on_each_member's_sign": {"agree": 3, "disagree": 2}, "on_each_pair's_order": {"agree": 7, "disagree": 2, "too_close_to_tell": 1}}, "HSE06-D3(BJ) against r²SCAN+rVV10": {"on_each_member's_sign": {"agree": 5, "disagree": 0}, "on_each_pair's_order": {"agree": 8, "disagree": 0, "too_close_to_tell": 2}, "mean_difference": 0.216, "mean_absolute_difference_as_percent_of_the_mean_size": 19.6, "mean_absolute_difference_in_changes_between_members_as_percent_of_their_mean_size": 18.2}, "rev-vdW-DF2 against r²SCAN+rVV10": {"on_each_member's_sign": {"agree": 5, "disagree": 0}, "on_each_pair's_order": {"agree": 8, "disagree": 1, "too_close_to_tell": 1}, "mean_difference": 0.092, "mean_absolute_difference_as_percent_of_the_mean_size": 13.0, "mean_absolute_difference_in_changes_between_members_as_percent_of_their_mean_size": 16.0}, "ωB97M-V against r²SCAN+rVV10": {"on_each_member's_sign": {"agree": 3, "disagree": 0}, "on_each_pair's_order": {"agree": 2, "disagree": 0, "too_close_to_tell": 1}, "mean_difference": 0.0167, "mean_absolute_difference_as_percent_of_the_mean_size": 1.5, "mean_absolute_difference_in_changes_between_members_as_percent_of_their_mean_size": 2.8}, "RPBE against r²SCAN+rVV10": {"on_each_member's_sign": {"agree": 3, "disagree": 2}, "on_each_pair's_order": {"agree": 8, "disagree": 1, "too_close_to_tell": 1}, "mean_difference": 0.946, "mean_absolute_difference_as_percent_of_the_mean_size": 69.4, "mean_absolute_difference_in_changes_between_members_as_percent_of_their_mean_size": 53.3}}}, {"quantity": "the energy for the atom to leave with its ligands, in eV", "methods_and_checks": ["A model of a step in thermal atomic layer etching. Materials and reagents are varied systematically, so this pair needn't be a known or workable etch. Each value is the energy of its equation's right side less the left, so a large positive one is a very unfavourable step. What isn't in square brackets is a gas. Each gas is the one written molecule, though some would condense or form dimers, as those of Al and Ga do strongly. Plane-wave PAW DFT, with no zero-point terms. Learned potentials proposed the structures, r²SCAN+rVV10 converged them, and any other method is a single point on those. RPBE has no dispersion term, so can put a state that dispersion binds, as it does a large adsorbed molecule, far too high. This sort missed our check against the temperatures at which chlorosilanes and TiCl₄ begin to etch fluoride powders, which tests only an order. Over 17 cases, the energy of an atom's whole removal from one flat face in r²SCAN+rVV10 put 28 of 38 like pairs (74%) in the measured order, where the mark was 75% and chance gives 50%. Those cases rest on seven slabs, and no other ligand or sort of surface was tested. With two or more ligands on the atom, one search alone can miss a far lower form. "], "members": [{"member": "CH₃", "note": "[Cr with 1 CH₃] → [vacancy] + CrF₂(CH₃). In r²SCAN+rVV10 the vacancy can heal by 1.5 eV. HSE06-D3(BJ), RPBE and rev-vdW-DF2 are less sure here. Its own record lists a doubt. ", "r²SCAN+rVV10": 5.63, "HSE06-D3(BJ)": 5.34, "rev-vdW-DF2": 4.46, "RPBE": 2.62}, {"member": "Cl", "note": "[Cr with 1 Cl] → [vacancy] + CrF₂Cl. In r²SCAN+rVV10 the vacancy can heal by 1.5 eV. HSE06-D3(BJ) and rev-vdW-DF2 are less sure here. Its own record lists a doubt. ", "r²SCAN+rVV10": 6.26, "HSE06-D3(BJ)": 5.82, "rev-vdW-DF2": 4.81, "RPBE": 2.87}, {"member": "Me₂amd", "note": "[Cr with 1 Me₂amd] → [vacancy] + CrF₂(Me₂amd). In r²SCAN+rVV10 the vacancy can heal by 1.5 eV. HSE06-D3(BJ) and rev-vdW-DF2 are less sure here. Its own record lists a doubt. ", "r²SCAN+rVV10": 7.54, "HSE06-D3(BJ)": 6.73, "rev-vdW-DF2": 6.14, "RPBE": 3.38}, {"member": "acac", "note": "[Cr with 1 acac] → [vacancy] + CrF₂(acac). In r²SCAN+rVV10 the vacancy can heal by 1.5 eV. HSE06-D3(BJ) and rev-vdW-DF2 are less sure here. Its own record lists a doubt. ", "r²SCAN+rVV10": 7.01, "HSE06-D3(BJ)": 6.34, "rev-vdW-DF2": 5.71, "RPBE": 2.88}, {"member": "hfac", "note": "[Cr with 1 hfac] → [vacancy] + CrF₂(hfac). In r²SCAN+rVV10 the vacancy can heal by 1.5 eV. HSE06-D3(BJ) and rev-vdW-DF2 are less sure here. Its own record lists a doubt. ", "r²SCAN+rVV10": 7.2, "HSE06-D3(BJ)": 6.6, "rev-vdW-DF2": 5.71, "RPBE": 2.93}], "agreement": {"margin": 0.03, "all methods but RPBE": {"on_each_member's_sign": {"agree": 5, "disagree": 0}, "on_each_pair's_order": {"agree": 9, "disagree": 0, "too_close_to_tell": 1}}, "all methods": {"on_each_member's_sign": {"agree": 5, "disagree": 0}, "on_each_pair's_order": {"agree": 8, "disagree": 0, "too_close_to_tell": 2}}, "HSE06-D3(BJ) against r²SCAN+rVV10": {"on_each_member's_sign": {"agree": 5, "disagree": 0}, "on_each_pair's_order": {"agree": 10, "disagree": 0}, "mean_difference": -0.562, "mean_absolute_difference_as_percent_of_the_mean_size": 8.4, "mean_absolute_difference_in_changes_between_members_as_percent_of_their_mean_size": 26.7}, "rev-vdW-DF2 against r²SCAN+rVV10": {"on_each_member's_sign": {"agree": 5, "disagree": 0}, "on_each_pair's_order": {"agree": 9, "disagree": 0, "too_close_to_tell": 1}, "mean_difference": -1.36, "mean_absolute_difference_as_percent_of_the_mean_size": 20.2, "mean_absolute_difference_in_changes_between_members_as_percent_of_their_mean_size": 16.6}, "RPBE against r²SCAN+rVV10": {"on_each_member's_sign": {"agree": 5, "disagree": 0}, "on_each_pair's_order": {"agree": 9, "disagree": 0, "too_close_to_tell": 1}, "mean_difference": -3.79, "mean_absolute_difference_as_percent_of_the_mean_size": 56.4, "mean_absolute_difference_in_changes_between_members_as_percent_of_their_mean_size": 69.1}}}, {"quantity": "the energy of the whole removal from this site, in eV", "methods_and_checks": ["A model of a step in thermal atomic layer etching. Materials and reagents are varied systematically, so this pair needn't be a known or workable etch. Each value is the energy of its equation's right side less the left, so a large positive one is a very unfavourable step. What isn't in square brackets is a gas. Each gas is the one written molecule, though some would condense or form dimers, as those of Al and Ga do strongly. Plane-wave PAW DFT, with no zero-point terms. Learned potentials proposed the structures, r²SCAN+rVV10 converged them, and any other method is a single point on those. RPBE has no dispersion term, so can put a state that dispersion binds, as it does a large adsorbed molecule, far too high. This sort missed our check against the temperatures at which chlorosilanes and TiCl₄ begin to etch fluoride powders, which tests only an order. Over 17 cases, the energy of an atom's whole removal from one flat face in r²SCAN+rVV10 put 28 of 38 like pairs (74%) in the measured order, where the mark was 75% and chance gives 50%. Those cases rest on seven slabs, and no other ligand or sort of surface was tested. With two or more ligands on the atom, one search alone can miss a far lower form. "], "members": [{"member": "CH₃", "note": "[surface] + CH₄ → [vacancy] + CrF₂(CH₃) + HF. In r²SCAN+rVV10 the vacancy can heal by 1.5 eV. HSE06-D3(BJ), RPBE and rev-vdW-DF2 are less sure here. Its own record lists a doubt. ", "r²SCAN+rVV10": 7.69, "HSE06-D3(BJ)": 7.25, "rev-vdW-DF2": 6.29, "RPBE": 4.61}, {"member": "Cl", "note": "[surface] + HCl → [vacancy] + CrF₂Cl + HF. In r²SCAN+rVV10 the vacancy can heal by 1.5 eV. HSE06-D3(BJ) and rev-vdW-DF2 are less sure here. Its own record lists a doubt. ", "r²SCAN+rVV10": 6.09, "HSE06-D3(BJ)": 5.64, "rev-vdW-DF2": 4.64, "RPBE": 2.97}, {"member": "Me₂amd", "note": "[surface] + H(Me₂amd) → [vacancy] + CrF₂(Me₂amd) + HF. In r²SCAN+rVV10 the vacancy can heal by 1.5 eV. HSE06-D3(BJ) and rev-vdW-DF2 are less sure here. Its own record lists a doubt. ", "r²SCAN+rVV10": 5.91, "HSE06-D3(BJ)": 5.54, "rev-vdW-DF2": 4.61, "RPBE": 3.11}, {"member": "acac", "note": "[surface] + Hacac → [vacancy] + CrF₂(acac) + HF. In r²SCAN+rVV10 the vacancy can heal by 1.5 eV. HSE06-D3(BJ) and rev-vdW-DF2 are less sure here. Its own record lists a doubt. ", "r²SCAN+rVV10": 5.45, "HSE06-D3(BJ)": 5.18, "rev-vdW-DF2": 4.34, "RPBE": 2.83}, {"member": "hfac", "note": "[surface] + Hhfac → [vacancy] + CrF₂(hfac) + HF. In r²SCAN+rVV10 the vacancy can heal by 1.5 eV. HSE06-D3(BJ) and rev-vdW-DF2 are less sure here. Its own record lists a doubt. ", "r²SCAN+rVV10": 5.6, "HSE06-D3(BJ)": 5.35, "rev-vdW-DF2": 4.47, "RPBE": 2.97}], "agreement": {"margin": 0.03, "all methods but RPBE": {"on_each_member's_sign": {"agree": 5, "disagree": 0}, "on_each_pair's_order": {"agree": 9, "disagree": 0, "too_close_to_tell": 1}}, "all methods": {"on_each_member's_sign": {"agree": 5, "disagree": 0}, "on_each_pair's_order": {"agree": 8, "disagree": 1, "too_close_to_tell": 1}}, "HSE06-D3(BJ) against r²SCAN+rVV10": {"on_each_member's_sign": {"agree": 5, "disagree": 0}, "on_each_pair's_order": {"agree": 10, "disagree": 0}, "mean_difference": -0.356, "mean_absolute_difference_as_percent_of_the_mean_size": 5.8, "mean_absolute_difference_in_changes_between_members_as_percent_of_their_mean_size": 11.5}, "rev-vdW-DF2 against r²SCAN+rVV10": {"on_each_member's_sign": {"agree": 5, "disagree": 0}, "on_each_pair's_order": {"agree": 9, "disagree": 0, "too_close_to_tell": 1}, "mean_difference": -1.28, "mean_absolute_difference_as_percent_of_the_mean_size": 20.8, "mean_absolute_difference_in_changes_between_members_as_percent_of_their_mean_size": 19.1}, "RPBE against r²SCAN+rVV10": {"on_each_member's_sign": {"agree": 5, "disagree": 0}, "on_each_pair's_order": {"agree": 8, "disagree": 1, "too_close_to_tell": 1}, "mean_difference": -2.85, "mean_absolute_difference_as_percent_of_the_mean_size": 46.4, "mean_absolute_difference_in_changes_between_members_as_percent_of_their_mean_size": 29.2}}}, {"quantity": "the energy of the whole removal from the bulk crystal, in eV", "methods_and_checks": ["A model of a step in thermal atomic layer etching. Materials and reagents are varied systematically, so this pair needn't be a known or workable etch. Each value is the energy of its equation's right side less the left, so a large positive one is a very unfavourable step. What isn't in square brackets is a gas. Each gas is the one written molecule, though some would condense or form dimers, as those of Al and Ga do strongly. Plane-wave PAW DFT, with no zero-point terms. Learned potentials proposed the structures, r²SCAN+rVV10 converged them, and any other method is a single point on those. RPBE has no dispersion term, so can put a state that dispersion binds, as it does a large adsorbed molecule, far too high. This sort missed our check against the temperatures at which chlorosilanes and TiCl₄ begin to etch fluoride powders, which tests only an order. Over 17 cases, the energy of an atom's whole removal from one flat face in r²SCAN+rVV10 put 28 of 38 like pairs (74%) in the measured order, where the mark was 75% and chance gives 50%. Those cases rest on seven slabs, and no other ligand or sort of surface was tested. With two or more ligands on the atom, one search alone can miss a far lower form. "], "members": [{"member": "CH₃", "note": "[Cr's share of the crystal] + CH₄ → CrF₂(CH₃) + HF. Its own record lists a doubt.", "r²SCAN+rVV10": 5.2, "HSE06-D3(BJ)": 4.75, "rev-vdW-DF2": 4.19, "RPBE": 3.08, "ωB97M-V": 5.12}, {"member": "Cl", "note": "[Cr's share of the crystal] + HCl → CrF₂Cl + HF. Its own record lists a doubt.", "r²SCAN+rVV10": 3.6, "HSE06-D3(BJ)": 3.14, "rev-vdW-DF2": 2.54, "RPBE": 1.45, "ωB97M-V": 3.55}, {"member": "Me₂amd", "note": "[Cr's share of the crystal] + H(Me₂amd) → CrF₂(Me₂amd) + HF. Its own record lists a doubt.", "r²SCAN+rVV10": 3.42, "HSE06-D3(BJ)": 3.04, "rev-vdW-DF2": 2.51, "RPBE": 1.59, "ωB97M-V": 3.41}, {"member": "acac", "note": "[Cr's share of the crystal] + Hacac → CrF₂(acac) + HF. Its own record lists a doubt.", "r²SCAN+rVV10": 2.96, "HSE06-D3(BJ)": 2.68, "rev-vdW-DF2": 2.24, "RPBE": 1.31, "ωB97M-V": 2.93}, {"member": "hfac", "note": "[Cr's share of the crystal] + Hhfac → CrF₂(hfac) + HF. Its own record lists a doubt.", "r²SCAN+rVV10": 3.11, "HSE06-D3(BJ)": 2.85, "rev-vdW-DF2": 2.37, "RPBE": 1.45, "ωB97M-V": 3.13}], "agreement": {"margin": 0.03, "all methods but RPBE": {"on_each_member's_sign": {"agree": 5, "disagree": 0}, "on_each_pair's_order": {"agree": 9, "disagree": 0, "too_close_to_tell": 1}}, "all methods": {"on_each_member's_sign": {"agree": 5, "disagree": 0}, "on_each_pair's_order": {"agree": 8, "disagree": 1, "too_close_to_tell": 1}}, "HSE06-D3(BJ) against r²SCAN+rVV10": {"on_each_member's_sign": {"agree": 5, "disagree": 0}, "on_each_pair's_order": {"agree": 10, "disagree": 0}, "mean_difference": -0.366, "mean_absolute_difference_as_percent_of_the_mean_size": 10.0, "mean_absolute_difference_in_changes_between_members_as_percent_of_their_mean_size": 11.5}, "rev-vdW-DF2 against r²SCAN+rVV10": {"on_each_member's_sign": {"agree": 5, "disagree": 0}, "on_each_pair's_order": {"agree": 9, "disagree": 0, "too_close_to_tell": 1}, "mean_difference": -0.888, "mean_absolute_difference_as_percent_of_the_mean_size": 24.3, "mean_absolute_difference_in_changes_between_members_as_percent_of_their_mean_size": 19.1}, "ωB97M-V against r²SCAN+rVV10": {"on_each_member's_sign": {"agree": 5, "disagree": 0}, "on_each_pair's_order": {"agree": 10, "disagree": 0}, "mean_difference": -0.03, "mean_absolute_difference_as_percent_of_the_mean_size": 1.0, "mean_absolute_difference_in_changes_between_members_as_percent_of_their_mean_size": 4.8}, "RPBE against r²SCAN+rVV10": {"on_each_member's_sign": {"agree": 5, "disagree": 0}, "on_each_pair's_order": {"agree": 8, "disagree": 1, "too_close_to_tell": 1}, "mean_difference": -1.88, "mean_absolute_difference_as_percent_of_the_mean_size": 51.4, "mean_absolute_difference_in_changes_between_members_as_percent_of_their_mean_size": 29.4}}}]}